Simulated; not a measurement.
{"formula": "NaGe3AsP2", "space_group": "Pmc2_1", "property": "band gap", "method": {"name": "HSE06, without phonons or spin–orbit coupling, but for the values that name the coupling", "program": "dft", "known_error": "In our tests on 150 semiconductors to which it gave 1 to 4 eV, HSE06 missed the measured gap by 0.3 eV on average, and was up to about 1 eV too narrow in ionic ones."}, "notes": ["HSE06's band edges were sought on its k-mesh, at points where the ground state's bands lie at or near their edges, and where its own levels pointed to a narrower gap. So a place that symmetry doesn't fix is usually taken from those bands, and is only rough.", "Coordinates of k are in the reciprocal axes of the conventional cell."], "values": {"band_gap_eV": 1.7, "gap_type": "indirect", "valence_top_at": "near k = (0, 0, 0.47)", "conduction_bottom_at": "zone-boundary point k = (0.5, 0, 0)", "least_direct_gap_eV": 1.9, "least_direct_gap_at": "near k = (0, 0, 0.4)", "band_gap_with_spin_orbit_eV": 1.69}, "structure": {"cell": {"a": 3.684, "b": 8.494, "c": 10.441}, "sites": [["Na", "2a", 0, 0.119, 0], ["Ge", "2a", 0, 0.2146, 0.2853], ["Ge", "2a", 0, 0.4953, 0.8529], ["Ge", "2b", 0.5, 0.3141, 0.5897], ["As", "2b", 0.5, 0.423, 0.9979], ["P", "2a", 0, 0.2674, 0.7235], ["P", "2b", 0.5, 0.1365, 0.4208]], "relaxed_in": "r²SCAN", "starting_structure": "a calculated one, made by putting other elements into a structure from the Materials Project or the Crystallography Open Database and relaxing it with the learned potential PET-OMat"}, "ground_state": {"method": "r²SCAN", "program": "dft", "energy_above_hull_meV_per_atom": 3, "band_gap_eV": 1.33, "magnetic_order": "none"}, "notes_on_the_results": {"notes": ["The gap with spin–orbit coupling is HSE06's, less the 0.01 eV that the coupling takes from the gap in r²SCAN on this structure."]}, "run_times": {"this_property": ["HSE06 single point with band energies (14 atoms, 48 k-points, bands at 4 k-points): 56 s on 16 vCPUs (Intel Xeon).", "r²SCAN+SOC single point with band energies (14 atoms, 36 k-points, with a search for the band edges over many further k-points): 98 s on 16 vCPUs (Intel Xeon).", "Together these used 41 vCPU-minutes.", "Of these, the runs added for a study of the band edges with spin–orbit coupling (methods run: r²SCAN+SOC) used 26 vCPU-minutes.", "A calculation may also rest on runs that weren't added for it."]}}